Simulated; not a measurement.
{"formula": "Ba4SrMo3O12", "space_group": "Immm", "property": "orbital make-up of the electronic states", "method": {"name": "r²SCAN+U (U = 2.7 eV on Mo), with Löwdin's projections of the states", "program": "our DFT code", "known_error": "In our tests on eleven compounds of Cr to Ni, VASP's U, which acts on other orbitals than our DFT code's, gave the d states 1 to 9 points more of the valence edge, in one made the lowest empty state another band's, and moved the d states' centre up by up to 0.4 eV and the anion's p down by up to 0.6 in the five where those were compared, while another choice of orbitals often changes a share by 10 to 60% of itself."}, "notes": ["Our DFT code projects the states on free atoms' orbitals, made orthogonal by Löwdin's method, and our own script averages over energy, so counts and shares are approximate.", "A shell's centre is the mean energy of the middle 80% of its filled states, over all its element's atoms, and its marks are the means around their 10% and 90% points. Its count includes its share of the bonds, so a formally empty shell has one too.", "What a shell has below the lowest energy that is counted, as in the 2s bands of N, O and F, is left out, so its count can be short.", "Energies are from the valence-band top, and states are counted down to −12 eV, or −17 for Ba 5p. A shell may have gaps between its marks, so its centre is a mean and needn't be a level. Weight in a distant band can pull a mark far out, and the centre too.", "The U lowers the filled states of the shell that it acts on and raises the empty ones, so these figures depend on its size.", "The shares of the highest filled and the lowest empty state are means over any states that are degenerate with them. Those within 0.3 eV can differ, since a flatter band nearby can outweigh that state.", "The rest of the states lies in shells that aren't named, such as most elements' outer s, or in no orbital, as between the atoms. Most metals' empty p shells aren't projected on, so their neighbours' counts and shares take in part of that weight.", "The empty d shells of Ba and Sr are projected on for the shares, and not for the counts.", "The d shells of Ba and Sr are wide enough to take in part of the neighbours' states, so their weight in the filled states can be too high.", "These states are calculated without spin–orbit coupling, which would split Ba 5p.", "The remaining notes are on the crystal's structure and ground state.", "The gap in r²SCAN+U may be too narrow, but a U on Mo or W can also open a gap in a crystal that is really a metal.", "r²SCAN+U can choose the wrong magnetic order, or give one to a crystal that really has none.", "With a U, an order of the d orbitals can distort a crystal far more than it really does."], "caution": "The crystal's structure or ground state is in some doubt; see the notes after the results.", "values": {"filled_shells": {"Ba 5p": {"electrons_per_atom": 5.9, "centre_eV": -12.77, "lower_mark_eV": -13.0, "upper_mark_eV": -12.1}, "Mo 4d": {"electrons_per_atom": 3.6, "centre_eV": -4.91, "lower_mark_eV": -6.4, "upper_mark_eV": -0.8}, "O 2p": {"electrons_per_atom": 5.0, "centre_eV": -3.87, "lower_mark_eV": -6.0, "upper_mark_eV": -2.3}}, "shares_within_0.3_eV_of_the_valence_band_top_percent": {"Mo 4d": 51, "O 2p": 39, "Ba 5d": 5, "Sr 4d": 3, "the rest": 3}, "shares_within_0.3_eV_of_the_conduction_band_bottom_percent": {"Mo 4d": 63, "O 2p": 21, "Ba 5d": 8, "Sr 4d": 4, "the rest": 3}, "shares_of_the_highest_filled_state_percent": {"Mo 4d": 48, "O 2p": 42, "Ba 5d": 5, "the rest": 4}, "shares_of_the_lowest_empty_state_percent": {"Mo 4d": 68, "O 2p": 12, "Ba 5d": 10, "Sr 4d": 8, "the rest": 2}}, "structure": {"cell": {"a": 8.321, "b": 8.398, "c": 8.429}, "sites": [["Ba", "8k", 0.25, 0.25, 0.25], ["Sr", "2a", 0, 0, 0], ["Mo", "2b", 0, 0.5, 0.5], ["Mo", "2c", 0.5, 0.5, 0], ["Mo", "2d", 0.5, 0, 0.5], ["O", "4e", 0.2781, 0, 0], ["O", "4f", 0.248, 0.5, 0], ["O", "4g", 0, 0.2792, 0], ["O", "4h", 0, 0.2568, 0.5], ["O", "4i", 0, 0, 0.271], ["O", "4j", 0.5, 0, 0.2515]], "relaxed_in": "r²SCAN+U (U = 2.7 eV on Mo)", "starting_structure": "a calculated one from the Alexandria database"}, "ground_state": {"method": "r²SCAN+U", "program": "our DFT code", "energy_above_hull_meV_per_atom": 53, "magnetic_order": "antiferromagnetic"}, "notes_on_the_results": {"notes": ["The highest energy at which Ba 5p holds most of the states is −12.47 eV, and the next band begins 5.40 eV above that.", "The remaining notes are on the crystal's structure and ground state.", "The crystal's structure is within 0.1 Å of space group I4/mmm.", "The crystal's relaxation began in space group Im-3m with 20 atoms in the primitive cell, and didn't keep that symmetry.", "The electrons with a U may settle in several states, and this is the lowest that a search found in this cell."]}, "run_times": {"this_property": ["Our DFT code, r²SCAN+U single point with density of states, 2 runs (40 atoms, 4×4×4 k-mesh, 7×7×7 k-mesh for the density of states, spin-polarised): 2.9 to 3.6 min each on 16 vCPUs (Intel Xeon).", "Of these, the runs added for the analysis of the shells (methods run: r²SCAN+U) used 57 vCPU-minutes.", "Of these, the runs added for the analysis of the band edges (methods run: r²SCAN+U) used 46 vCPU-minutes.", "A calculation may also rest on runs that weren't added for it."]}}